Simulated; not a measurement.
{"formula": "YScAgAl", "space_group": "F-43m", "property": "orbital make-up of the electronic states", "method": {"name": "r²SCAN, with Löwdin's projections of the states", "program": "our DFT code", "known_error": "In our tests on 61 crystals, our DFT code and VASP agreed within 0.05 eV on a centre and 1 point on a share nine times in ten, but another choice of orbitals often changes a share by 10 to 60% of itself, and typically moves a centre by 0.1 eV, or by 0.3 for an early metal's d and 0.7 for a metal's p."}, "notes": ["Our DFT code projects the states on free atoms' orbitals, made orthogonal by Löwdin's method, and our own script averages over energy, so counts and shares are approximate.", "A shell's centre is the mean energy of the middle 80% of its filled states, over all its element's atoms, and its marks are the means around their 10% and 90% points. Its count includes its share of the bonds, so a formally empty shell has one too.", "Energies are from the Fermi level, and states are counted down to −12 eV, or −17 for Y 4d, Sc 3d and Al 3p. A shell may have gaps between its marks, so its centre is a mean and needn't be a level. Weight in a distant band can pull a mark far out, and the centre too.", "Densities of states are of both spins, and are converged to about 5%, except beside narrow peaks and in dips. Those at the Fermi level are averaged over about 0.1 eV, so beside a steep edge they take in its tail.", "The rest of the states lies in shells that aren't named, such as most elements' outer s, or in no orbital, as between the atoms. Most metals' empty p shells aren't projected on, so their neighbours' counts and shares take in part of that weight.", "The d shells of Y and Sc are wide enough to take in part of the neighbours' states, so their weight in the filled states and at the Fermi level can be too high."], "values": {"filled_shells": {"Y 4d": {"electrons_per_atom": 2.3, "centre_eV": -2.07, "lower_mark_eV": -5.2, "upper_mark_eV": -0.4}, "Sc 3d": {"electrons_per_atom": 1.7, "centre_eV": -1.59, "lower_mark_eV": -4.6, "upper_mark_eV": -0.2}, "Ag 4d": {"electrons_per_atom": 9.7, "centre_eV": -5.19, "lower_mark_eV": -5.4, "upper_mark_eV": -4.7}, "Al 3p": {"electrons_per_atom": 2.8, "centre_eV": -1.82, "lower_mark_eV": -4.4, "upper_mark_eV": -0.5}}, "states_at_the_fermi_level_per_eV_per_atom": 0.59, "mean_states_per_eV_per_atom_in_ranges_from_the_fermi_level": {"−1.5 to 0 eV": 0.65, "−0.3 to 0 eV": 0.48, "0 to 0.3 eV": 0.87, "0 to 1.5 eV": 0.94}, "shares_at_the_fermi_level_percent": {"Sc 3d": 45, "Y 4d": 34, "Al 3p": 7, "Ag 4d": 3, "the rest": 11}, "states_at_the_fermi_level_per_eV_per_atom_of_its_element": {"Y 4d": 0.79, "Sc 3d": 1.06, "Ag 4d": 0.08, "Al 3p": 0.18}}, "structure": {"cell": {"a": 7.065}, "sites": [["Y", "4a", 0, 0, 0], ["Sc", "4b", 0.5, 0.5, 0.5], ["Ag", "4c", 0.25, 0.25, 0.25], ["Al", "4d", 0.75, 0.75, 0.75]], "relaxed_in": "r²SCAN", "starting_structure": "a calculated one from the Alexandria database"}, "ground_state": {"method": "r²SCAN", "program": "our DFT code", "energy_above_hull_meV_per_atom": 39, "magnetic_order": "none"}, "notes_on_the_results": {"notes": ["Within 1.5 eV of the Fermi level the density of states, per eV and atom and averaged over about 0.1 eV, is highest (1.48) at the upper end of that range. Within 1.5 eV of the Fermi level it is lowest (0.46) at −0.15 eV."]}, "run_times": {"this_property": ["Our DFT code, r²SCAN single point with density of states (4 atoms, 9×9×9 k-mesh, 16×16×16 k-mesh for the density of states): 15 s on 4 vCPUs (AMD EPYC)."]}}